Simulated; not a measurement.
{"formula": "Sr2MgMoO6", "space_group": "P2_1/c", "property": "elastic stiffness", "method": {"name": "r²SCAN, from the stresses under small strains with the atoms relaxed, at 0 K", "program": "dft", "known_error": "In our tests of r²SCAN on semiconductors and insulators without moments, the bulk modulus was typically 6% from the measured one (167 crystals), and the shear modulus 4%, mostly too high (57)."}, "notes": ["The remaining notes are on the crystal's structure and ground state.", "The gap in r²SCAN is typically 20 to 30% too narrow, by our tests."], "caution": "Some of these results are doubtful; see the notes after them.", "values": {"bulk_modulus_GPa": null, "shear_modulus_GPa": null, "young_modulus_GPa": null, "poisson_ratio": null, "elastically_stable": null, "elastic_constants_GPa": null, "density_g_per_cm3": 5.28}, "structure": {"cell": {"a": 5.603, "b": 5.577, "c": 9.662, "beta": 125.38}, "sites": [["Sr", "4e", 0.2519, 0.0085, 0.7498], ["Mg", "2a", 0, 0, 0], ["Mo", "2d", 0.5, 0, 0.5], ["O", "4e", 0.2129, 0.003, 0.2593], ["O", "4e", 0.2712, 0.7288, 0.0239], ["O", "4e", 0.2966, 0.2457, 0.0241]], "relaxed_in": "r²SCAN", "starting_structure": "a calculated one from the Alexandria database"}, "ground_state": {"method": "r²SCAN", "program": "dft", "energy_above_hull_meV_per_atom": 0, "magnetic_order": "none"}, "notes_on_the_results": {"notes": ["A strain of about 1% moves atoms by up to 0.29 Å, too far for the stresses to be taken as linear in it, so there are no reliable elastic constants. The crystal is very soft along that motion, or unstable. Atoms of the site O2, counting that element's sites in the structure's order, move furthest, one of them roughly along [011], under the strain ε₅ = −1.5%, ε₆ = +1.5% (x along a and y in the plane of a and b).", "A linear fit to the stresses all the same gives, in GPa, C₁₁ = 254, C₁₂ = 84.8, C₁₃ = 110, C₂₂ = 233, C₂₃ = 90.3, C₃₃ = 229, C₄₄ = 55.7, C₅₅ = 74.9, C₆₆ = 23.0, C₁₅ = 0.6, C₂₅ = −4.9, C₃₅ = 1.9, C₄₆ = −9.3 (atoms relaxed under strains of about 1%, x along a and y in the plane of a and b). Hill's mean of those gives a bulk modulus of 143 GPa and a shear modulus of 53.0 GPa. These numbers may be far off, and don't count as results."]}, "run_times": {"this_property": ["r²SCAN relaxation in a fixed cell for the elastic constants, 8 runs (20 atoms, 72 k-points): from 8 s (4 steps) to 46 s (10 steps) on 16 vCPUs (AMD EPYC), summing to 3.0 min."]}}